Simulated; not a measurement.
{"formula": "Sn6SiO8", "space_group": "P6_3mc", "property": "Raman spectrum", "method": {"name": "harmonic modes at Γ, from force constants, Born charges and Raman tensors by perturbation theory in r²SCAN, with Placzek's formula for a powder's areas at 532 nm and 300 K, off resonance", "program": "The DFT code, with our own scripts for the modes, their symmetries and their areas", "known_error": "In our tests on 40 insulators, half of 110 measured Raman lines were met within 1.4%, and nine in ten within 7%; none of those crystals had an imaginary mode at Γ."}, "notes": ["Strongest means of largest area. Widths aren't calculated, and a narrow line may stand taller.", "A mode whose frequency is imaginary or zero has no Raman strength.", "Only a few kinds of bond are examined in naming a mode's motion, so it may also stretch others.", "Polar modes are given at their transverse frequencies, with only the Raman area that is scattered within about 15 cm⁻¹ of those. Their longitudinal and oblique waves scatter at other frequencies, and are left out of the lines, the total and the shares.", "A negative frequency is an imaginary one.", "The values leave out spin–orbit coupling.", "The remaining notes are on the crystal's structure and ground state.", "The gap in r²SCAN is typically 20 to 30% too narrow, by our tests."], "caution": "Some of these results are doubtful; see the notes after them.", "values": {"lines_allowed_by_symmetry": 39, "strongest_line_cm-1": null, "strongest_line_percent_of_area": null, "strongest_line_efficiency_1e-9_per_cm_per_sr": null, "total_efficiency_1e-9_per_cm_per_sr": null, "lines": [{"frequency_cm-1": -68, "symmetry": "E1", "area_percent_of_strongest": null, "kinetic_energy_and_motion": "Sn 81%, O 19%"}, {"frequency_cm-1": -45, "symmetry": "E2", "area_percent_of_strongest": null, "kinetic_energy_and_motion": "Sn 90%"}, {"frequency_cm-1": 33, "symmetry": "E2", "area_percent_of_strongest": null, "kinetic_energy_and_motion": "Sn 86%"}, {"frequency_cm-1": 47, "symmetry": "E1", "area_percent_of_strongest": null, "kinetic_energy_and_motion": "Sn 82%, O 18%"}, {"frequency_cm-1": 70, "symmetry": "E2", "area_percent_of_strongest": null, "kinetic_energy_and_motion": "Sn 89%"}, {"frequency_cm-1": 111, "symmetry": "E2", "area_percent_of_strongest": null, "kinetic_energy_and_motion": "Sn 91%"}, {"frequency_cm-1": 112, "symmetry": "E1", "area_percent_of_strongest": null, "kinetic_energy_and_motion": "Sn 88%"}, {"frequency_cm-1": 115, "symmetry": "E2", "area_percent_of_strongest": null, "kinetic_energy_and_motion": "Sn 92%"}, {"frequency_cm-1": 119, "symmetry": "E1", "area_percent_of_strongest": null, "kinetic_energy_and_motion": "Sn 93%"}, {"frequency_cm-1": 123, "symmetry": "A1", "area_percent_of_strongest": null, "kinetic_energy_and_motion": "Sn 94%"}, {"frequency_cm-1": 152, "symmetry": "E2", "area_percent_of_strongest": null, "kinetic_energy_and_motion": "O 55%, Sn 31%; shifts SiO₄ groups"}, {"frequency_cm-1": 155, "symmetry": "E1", "area_percent_of_strongest": null, "kinetic_energy_and_motion": "O 67%, Sn 33%; turns SiO₄ groups"}, {"frequency_cm-1": 174, "symmetry": "E1", "area_percent_of_strongest": null, "kinetic_energy_and_motion": "O 51%, Sn 39%"}, {"frequency_cm-1": 181, "symmetry": "A1", "area_percent_of_strongest": null, "kinetic_energy_and_motion": "O 56%, Sn 28%, Si 16%; shifts SiO₄ groups"}, {"frequency_cm-1": 191, "symmetry": "E2", "area_percent_of_strongest": null, "kinetic_energy_and_motion": "Sn 76%, O 20%"}, {"frequency_cm-1": 192, "symmetry": "E1", "area_percent_of_strongest": null, "kinetic_energy_and_motion": "Sn 60%, O 29%"}, {"frequency_cm-1": 203, "symmetry": "A1", "area_percent_of_strongest": null, "kinetic_energy_and_motion": "Sn 58%, O 36%"}, {"frequency_cm-1": 234, "symmetry": "E2", "area_percent_of_strongest": null, "kinetic_energy_and_motion": "O 94%; turns SiO₄ groups"}, {"frequency_cm-1": 239, "symmetry": "A1", "area_percent_of_strongest": null, "kinetic_energy_and_motion": "Sn 97%"}, {"frequency_cm-1": 254, "symmetry": "A1", "area_percent_of_strongest": null, "kinetic_energy_and_motion": "O 66%, Sn 34%"}, {"frequency_cm-1": 271, "symmetry": "E2", "area_percent_of_strongest": null, "kinetic_energy_and_motion": "O 76%, Sn 24%"}, {"frequency_cm-1": 272, "symmetry": "E1", "area_percent_of_strongest": null, "kinetic_energy_and_motion": "O 74%, Sn 25%"}, {"frequency_cm-1": 347, "symmetry": "E2", "area_percent_of_strongest": null, "kinetic_energy_and_motion": "O 98%; bends SiO₄ groups"}, {"frequency_cm-1": 353, "symmetry": "A1", "area_percent_of_strongest": null, "kinetic_energy_and_motion": "O 99%"}, {"frequency_cm-1": 371, "symmetry": "E1", "area_percent_of_strongest": null, "kinetic_energy_and_motion": "O 100%; bends SiO₄ groups"}, {"frequency_cm-1": 466, "symmetry": "E2", "area_percent_of_strongest": null, "kinetic_energy_and_motion": "O 74%, Si 25%; bends SiO₄ groups"}, {"frequency_cm-1": 470, "symmetry": "E1", "area_percent_of_strongest": null, "kinetic_energy_and_motion": "O 73%, Si 26%; bends SiO₄ groups"}, {"frequency_cm-1": 474, "symmetry": "A1", "area_percent_of_strongest": null, "kinetic_energy_and_motion": "O 75%, Si 25%; bends SiO₄ groups"}, {"frequency_cm-1": 498, "symmetry": "E2", "area_percent_of_strongest": null, "kinetic_energy_and_motion": "O 92%; stretches Sn–O"}, {"frequency_cm-1": 501, "symmetry": "E1", "area_percent_of_strongest": null, "kinetic_energy_and_motion": "O 94%; stretches Sn–O"}, {"frequency_cm-1": 540, "symmetry": "A1", "area_percent_of_strongest": null, "kinetic_energy_and_motion": "O 89%; stretches Sn–O"}, {"frequency_cm-1": 544, "symmetry": "E2", "area_percent_of_strongest": null, "kinetic_energy_and_motion": "O 94%; stretches Sn–O"}, {"frequency_cm-1": 544, "symmetry": "E1", "area_percent_of_strongest": null, "kinetic_energy_and_motion": "O 90%; stretches Sn–O"}, {"frequency_cm-1": 576, "symmetry": "E2", "area_percent_of_strongest": null, "kinetic_energy_and_motion": "O 92%; stretches Sn–O"}, {"frequency_cm-1": 583, "symmetry": "E1", "area_percent_of_strongest": null, "kinetic_energy_and_motion": "O 94%; stretches Sn–O"}, {"frequency_cm-1": 805, "symmetry": "A1", "area_percent_of_strongest": null, "kinetic_energy_and_motion": "O 100%; stretches Si–O symmetrically"}, {"frequency_cm-1": 835, "symmetry": "E1", "area_percent_of_strongest": null, "kinetic_energy_and_motion": "O 58%, Si 42%; stretches Si–O antisymmetrically"}, {"frequency_cm-1": 838, "symmetry": "E2", "area_percent_of_strongest": null, "kinetic_energy_and_motion": "O 57%, Si 42%; stretches Si–O antisymmetrically"}, {"frequency_cm-1": 845, "symmetry": "A1", "area_percent_of_strongest": null, "kinetic_energy_and_motion": "O 57%, Si 43%; stretches Si–O antisymmetrically"}], "optical_modes_by_where_symmetry_allows_them": {"Raman": "15E2", "Raman and infrared": "10A1 + 14E1", "neither Raman nor infrared": "4A2 + 11B1 + 4B2"}, "mean_electronic_permittivity": 5.13}, "structure": {"cell": {"a": 7.321, "c": 11.847}, "sites": [["Sn", "6c", 0.1723, 0.8277, 0], ["Sn", "6c", 0.4941, 0.5059, 0.2425], ["Si", "2b", "1/3", "2/3", 0.499], ["O", "2b", "1/3", "2/3", 0.3601], ["O", "2b", "1/3", "2/3", 0.9781], ["O", "6c", 0.1933, 0.8067, 0.1744], ["O", "6c", 0.4559, 0.5441, 0.546]], "relaxed_in": "r²SCAN", "starting_structure": "a measured one from the Crystallography Open Database"}, "ground_state": {"method": "r²SCAN", "program": "dft", "energy_above_hull_meV_per_atom": 45, "magnetic_order": "none"}, "notes_on_the_results": {"notes": ["Its lines under 50 cm⁻¹ aren't counted among the strongest, in the shares or in the efficiencies. They lie close to the laser's own line, and their areas go nearly as the inverse square of an unsure frequency. As calculated, and in percent of the strongest line above 50 cm⁻¹, those areas are 9 at 33 and 156 at 47 cm⁻¹.", "By the unsettled areas, the line of largest area above 50 cm⁻¹, at 239 cm⁻¹ and of symmetry A1, has an efficiency of 1002 × 10⁻⁹ per cm and steradian, and 45% of the area of all the transverse lines above 50 cm⁻¹. Together, they have 2248 × 10⁻⁹ per cm and steradian.", "No strongest line or area counts as a value, since the structure is unstable as calculated.", "In the vibration at 239 cm⁻¹, with the largest move of an atom taken as 0.1 Å, the first-order changes of length include +0.02 to +0.09 Å for Sn–O (2.06 to 2.47 Å long, and changing most at 2.06).", "With a least direct gap of only 2.09 eV in r²SCAN, the Raman strengths are rough, and in our test a gap of 1.2 eV gave ZnO the wrong strongest line. They grow fast as a gap narrows, so any error in the gap shows in them, and a laser of 2.33 eV that is near the real gap, or above it, gives other strengths, by resonance.", "An imaginary frequency means that in r²SCAN the crystal would distort along that vibration. Moving the atoms along the vibration at 90i cm⁻¹ would lower the space group to P31c.", "An imaginary mode, B2 at 90i cm⁻¹, isn't Raman-active, and so isn't among the lines.", "Its harmonic spectrum, by frozen waves, has a mode of 90i cm⁻¹ at Γ, so the crystal may distort at 0 K, and all of this is for the undistorted structure."]}, "run_times": {"this_property": ["r²SCAN DFPT Γ-point phonons, permittivity and Born charges with their ground state (30 atoms, 48 k-points, further k-points of its own for the field's response): 3.8 min on 16 vCPUs (AMD EPYC).", "r²SCAN DFPT Raman tensors and χ⁽²⁾ with their ground state (30 atoms, 32 k-points, further k-points of its own for the field's response): 13 min on 16 vCPUs (AMD EPYC).", "Together these used 4.5 vCPU-hours."]}}